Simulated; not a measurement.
{"formula": "Sr2TmWO6", "space_group": "C2/m", "property": "magnetic ground state among collinear orders", "method": {"name": "r²SCAN+U (U = 3 eV on W)", "program": "our DFT code", "known_error": "On oxides and halides with a U in our tests, it told rightly whether a magnet has a net moment or is an antiferromagnet in 158 of 184, missed measured ordered moments by 0.3 μB on average, and gave an order to 10 of 11 that really have none. Its competing phases and elements may have used any of our builds. Put on one zero, their energies agreed within 0.13 meV per atom in nine of ten, but about one magnetic run in fifty ended in another state."}, "notes": ["The moments are spins alone, and a site's is that within a sphere whose radius is about 0.4 of its atom's shortest bond. That holds only a third to three quarters of a 4d or 5d ion's spin.", "The values with spin–orbit coupling rest on a further run, with no atom moved and the spins started along c. All the others leave it out. That run, and the one without it on the same k-points, are VASP's in r²SCAN+U, since our DFT code can't add it with our PAW files that hold 4f electrons in the core. VASP's hold them there too.", "Tm is calculated as trivalent, with its 4f electrons held in the core, so their moment and levels are left out. Its PAW file is pslibrary's, regenerated with an added f projector that was set by agreement with VASP.", "Tm's empty 4f level may really lie below the conduction band, and narrow the gap.", "VASP's runs for spin–orbit coupling didn't start from the ground state's filling of the orbitals, and with a U they may have ended in others.", "The gap in r²SCAN+U may be too narrow, but a U on Mo or W can also open a gap in a crystal that is really a metal.", "The ground state's values with spin–orbit coupling are our DFT code's without it, plus the changes that VASP finds in r²SCAN+U, since our DFT code can't add it with our PAW files that hold 4f electrons in the core.", "The magnetic orders were compared without spin–orbit coupling, which is strong on W, and can change which is lowest.", "A U can give moments to a compound with one d electron that really has none, as it does the metal SrVO₃, and VO₂, whose ions really pair."], "caution": "Some of these results are doubtful; see the notes after them.", "structure": {"cell": {"a": 9.914, "b": 5.833, "c": 5.854, "beta": 125.79}, "sites": [["Sr", "4i", 0.2483, 0, 0.7345], ["Tm", "2a", 0, 0, 0], ["W", "2d", 0, 0.5, 0.5], ["O", "4i", 0.269, 0, 0.1881], ["O", "8j", 0.0453, 0.2589, 0.3062]], "relaxed_in": "r²SCAN+U (U = 3 eV on W)", "starting_structure": "a calculated one from the Alexandria database"}, "values": {"magnetic_order_without_4f_moments": "antiferromagnetic", "kind_of_order_is_decided_in_this_method": true, "net_moment_without_4f_moments_μB_per_formula_unit": 0.0, "site_moments_without_4f_moments_μB": {"W": [0.42, -0.42]}, "with_spin_orbit": {"sizes_of_spin_moments_without_4f_moments_μB": {"W": 0.41}}, "without_it_on_the_same_k_points": {"sizes_of_spin_moments_without_4f_moments_μB": {"W": 0.43}}, "list_of_orders": [{"order": "the ground state's order (spins opposed in half of the W–W pairs at 5.75 Å, half at 5.78 Å and all at 5.85 Å)", "energy_meV_per_magnetic_atom": -16.0}, {"order": "spins opposed in half of the W–W pairs at 5.75 Å, half at 5.78 Å and none at 5.85 Å", "energy_meV_per_magnetic_atom": -10.3}, {"order": "spins opposed in none of the W–W pairs at 5.75 Å, all at 5.78 Å and all at 5.85 Å", "energy_meV_per_magnetic_atom": -6.6}, {"order": "spins opposed in all of the W–W pairs at 5.75 Å, none at 5.78 Å and all at 5.85 Å", "energy_meV_per_magnetic_atom": -6.2}, {"order": "parallel spins", "energy_meV_per_magnetic_atom": 0}]}, "ground_state": {"method": "r²SCAN+U", "program": "our DFT code", "energy_above_hull_meV_per_atom": 3}, "notes_on_the_results": {"notes": ["By their coarse meshes of k-points, the list's energies can be several meV off.", "The lowest calculated mixture of competing phases rests on the fitted energy of W, with which that metal's compounds are usually off by 0.1 eV for each of its atoms, and seldom by over 0.3. Alloys and other metal-rich compounds of W are left out in r²SCAN+U, and one of them might lower the mixture.", "Spins are opposed in half of the W–W pairs at 5.75 Å and in half at 5.78 Å. The spins form alternating (1 1 −1) layers, 4.1 Å apart.", "This is the lowest state found from seven collinear starts. The list's distances and energies, per W, are from rougher runs with fewer k-points, on the structure relaxed from parallel spins. With the full k-points, and relaxed only where that promised a gain, this state lies 16.0 meV per W below parallel spins. Relaxing this order promised next to no gain, so its structure is the one to which the parallel start relaxed. The list leaves out further states, from +0.8 up.", "The electrons with a U may settle in several states, and this is the lowest that a search found in this cell."]}}